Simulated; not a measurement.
{"material": "TaCr₂ on 6H-SiC(0001)", "family": "contacts to silicon carbide", "design": {"semiconductor": "6H-SiC", "face": "(0001)", "contact": "TaCr2"}, "name": "TaCr₂ on 6H-SiC(0001)", "semiconductor": "6H-SiC", "semiconductor_face": "(0001)", "contact": "TaCr2", "contact_structure": "relaxed from COD 1527318", "contact_space_group": "P6_3/mmc", "spin": "none, so any magnetic order is left out", "terminating_element": null, "segregated_element": null, "method": "Periodic cells of alternating semiconductor and contact, each with two interfaces and its own orientation of the contact, which takes the strain. The learned potential PET-MAD chose each cell's endings and arrangement. Our DFT code then relaxed all but the semiconductor's middle in r²SCAN (PAW, 480 eV). A barrier joins r²SCAN's Fermi level to the bulk's HSE06 band edges through the electrostatic potential in that middle, with spin–orbit coupling in the valence edge. It is the named face's, and the interface energy is the mean of that face's and the opposite one's. The interface energy is against the bulk semiconductor and the strained contact, whose strain energy is the learned potential's, at the chemical potentials given, which are in the middle of any range that is left free, and against the pure element for any added atoms. That with no reservoir has each cell at the potentials that favour it least, of those that the two crystals allow. A relaxation has settled once its forces are under 0.12 eV/Å and the next step promises under 0.03 eV, or once they are under 0.35 eV/Å and two steps have gained under 0.03 eV.", "check_against_measurements": {"summary": "This method failed its comparison with measurements on such contacts. Against 8 published barriers of cleanly laid or reacted contacts on bare 6H-SiC, it was 0.39 eV off (root mean square), and 0.18 eV too high on average. Seven more, on oxygen-covered 3C-SiC, were 0.71 eV too low. Over all 15, the difference between two contacts was 0.51 eV off, which is worse than the 0.41 eV of predicting none, and had the right sign in only 12 of 23 pairs that differ by 0.2 eV or more. Most compounds, and interface energies, are unchecked. The calculated gaps are 0.11 to 0.14 eV under the measured ones in Hara's thesis (Kyoto University). So these values are this method's, and aren't known to be a real contact's.", "properties": {}}, "notes": ["with one cell, the barrier is that of the arrangement found, and another search could give a different one", "on this polar face the barrier is rough, as the potential's slope in the semiconductor's middle is followed in a straight line to the face", "every interface is clean and at 0 K; the search lets the outer 3 to 4 Å of each crystal mix, which for a reactive metal can take up most or all of the contact, as that may be only 11 Å thick", "the search is short and can miss the lowest arrangement, and the barriers have no image lowering or band bending", "the k-mesh is shifted to leave out the zone's centre, so states at a band's very edge aren't sampled; a negative barrier means that the Fermi level lies in the band, and its size is rough", "VASP supplied the band edges' small steps from the k-mesh to the true extrema, and the spin–orbit shift", "the search could add or remove outer atoms, so the element that meets the contact needn't be the one that usually ends this face"], "electron_barrier_eV": 0.94, "hole_barrier_eV": 1.97, "hse06_band_gap_eV": 2.91, "interface_energy_J_per_m2": 2.17, "interface_energy_with_no_reservoir_J_per_m2": 2.42, "values_are": "means over the cells", "cells_without_a_result": 0, "barrier_standard_error_eV": 0.27, "barrier_standard_error_is": "from the 0.27 eV by which such a contact's cells usually scatter", "chemical_potentials_against_the_elements_eV": {"Si": -0.36, "C": -0.36, "Ta": -0.16, "Cr": -0.08}, "cells": [{"contact_face": "(0001)", "contact_strains_percent": [-3.5, -3.5], "area_angstrom2": 57.4, "formula": "C60Cr41Si64Ta23", "electron_barrier_eV": 0.94, "hole_barrier_eV": 1.97, "interface_energy_J_per_m2": 2.17, "rough_electron_barrier_at_the_opposite_face_eV": 0.84, "k_mesh": [4, 4, 1], "largest_force_eV_per_angstrom": 0.09, "relaxation_settled": true, "thickest_mixed_layer_angstrom": 0.5, "contact_atoms": 64, "contact_atoms_over_3.6_angstrom_from_the_semiconductors": 40, "structure_from_the_learned_potential": {"lattice_angstrom": [[-1.538, 7.993, 0.0], [-6.153, -5.329, 0.0], [-1.468, -2.425, 37.731]], "species": ["Cr", "Cr", "Cr", "Cr", "Cr", "Cr", "Cr", "Cr", "Cr", "Ta", "Ta", "Ta", "Si", "Cr", "Cr", "Ta", "Ta", "Cr", "Si", "Si", "Si", "Si", "Si", "Si", "Si", "C", "C", "C", "C", "C", "C", "C", "Si", "Si", "Si", "Si", "Si", "Si", "Si", "C", "C", "C", "C", "C", "C", "C", "Si", "Si", "Si", "Si", "Si", "Si", "Si", "C", "C", "C", "C", "C", "C", "C", "Si", "Si", "Si", "Si", "Si", "Si", "Si", "C", "C", "C", "C", "C", "C", "C", "Si", "Si", "Si", "Si", "Si", "Si", "Si", "C", "C", "C", "C", "C", "C", "C", "Si", "Si", "Si", "Si", "Si", "Si", "Si", "C", "C", "C", "C", "C", "C", "C", "Si", "Si", "Si", "Si", "Si", "Si", "Si", "C", "C", "C", "C", "C", "C", "C", "Si", "Si", "Si", "Si", "Si", "Si", "Si", "C", "C", "C", "C", "C", "C", "Si", "Si", "C", "Si", "Si", "Si", "Si", "Si", "Cr", "Cr", "C", "C", "C", "C", "Ta", "Ta", "Ta", "Cr", "Cr", "Cr", "Ta", "Ta", "Ta", "Cr", "Cr", "Cr", "Cr", "Cr", "Cr", "Cr", "Cr", "Cr", "Ta", "Ta", "Ta", "Cr", "Cr", "Cr", "Ta", "Ta", "Ta", "Cr", "Cr", "Cr", "Cr", "Cr", "Cr", "Cr", "Cr", "Cr", "Ta", "Ta", "Ta", "Cr", "Cr", "Cr", "Ta", "Ta", "Ta"], "cartesian_positions_angstrom": [[-1.432, 1.983, -16.411], [-6.772, -1.124, -16.395], [-3.778, 1.547, -16.358], [-5.257, -2.885, -16.327], [-2.168, 6.025, -16.33], [-2.932, -2.429, -16.322], [-6.051, 1.128, -16.317], [-5.278, 3.35, -16.311], [-2.19, -0.23, -16.298], [-2.909, 3.756, -14.964], [-4.469, -0.692, -14.836], [-6.092, -4.992, -14.74], [-6.651, -2.479, -14.354], [-6.913, -0.005, -14.044], [-2.575, 1.265, -14.036], [-5.097, 2.084, -13.995], [-3.306, 6.366, -13.958], [-4.021, -3.192, -13.899], [-3.472, 3.66, -12.477], [-5.801, -1.519, -12.34], [-1.408, 0.489, -12.245], [-1.304, 6.627, -12.232], [-4.379, 0.548, -12.194], [-6.305, 3.47, -12.158], [-3.397, -1.702, -12.105], [-3.117, 3.574, -10.541], [-6.139, -1.779, -10.444], [-1.527, 0.856, -10.39], [-1.503, 6.254, -10.379], [-4.601, 0.86, -10.342], [-6.16, 3.554, -10.31], [-3.108, -1.782, -10.27], [-1.546, 4.449, -9.876], [-3.066, 1.786, -9.823], [-6.163, -3.549, -9.764], [-4.619, 4.432, -9.741], [-1.531, -0.901, -9.725], [-6.131, 1.774, -9.714], [-4.633, -0.893, -9.671], [-1.549, 4.437, -7.943], [-3.07, 1.788, -7.915], [-6.157, -3.544, -7.88], [-4.607, 4.428, -7.864], [-1.535, -0.889, -7.856], [-6.147, 1.772, -7.848], [-4.63, -0.892, -7.823], [-1.541, 2.674, -7.257], [-3.072, 5.323, -7.241], [-3.076, 0.01, -7.235], [-4.605, 2.658, -7.229], [-6.175, -0.006, -7.23], [-6.152, -5.324, -7.228], [-4.614, -2.674, -7.221], [-4.614, -2.67, -5.338], [-6.165, -0.004, -5.343], [-3.077, 0.006, -5.346], [-4.612, 2.66, -5.342], [0.0, 0.004, -5.342], [-1.54, 2.669, -5.358], [-3.074, 5.327, -5.349], [-6.156, -3.55, -4.717], [-1.542, 4.439, -4.714], [-4.618, -0.888, -4.72], [-6.154, 1.775, -4.717], [-1.538, -0.888, -4.72], [-3.074, 1.778, -4.716], [-4.612, 4.438, -4.716], [-6.153, -3.553, -2.831], [-1.538, 4.441, -2.831], [-4.615, -0.888, -2.831], [-6.153, 1.776, -2.831], [-1.538, -0.888, -2.831], [-3.077, 1.776, -2.831], [-4.615, 4.441, -2.831], [-1.538, 0.888, -2.204], [-3.077, 3.553, -2.204], [-6.153, -1.776, -2.204], [-1.538, 6.217, -2.204], [-3.077, -1.776, -2.204], [-4.615, 0.888, -2.204], [-6.153, 3.553, -2.204], [-1.538, 0.888, -0.317], [-3.077, 3.553, -0.317], [-6.153, -1.776, -0.317], [-1.538, 6.217, -0.317], [-3.077, -1.776, -0.317], [-4.615, 0.888, -0.317], [-6.153, 3.553, -0.317], [-4.615, -2.664, 0.314], [-6.153, 0.0, 0.314], [-3.077, 0.0, 0.314], [-4.615, 2.664, 0.314], [0.0, 0.0, 0.314], [-1.538, 2.664, 0.314], [-3.077, 5.329, 0.314], [-4.615, -2.664, 2.206], [-6.153, 0.0, 2.206], [-3.077, 0.0, 2.206], [-4.615, 2.664, 2.206], [0.0, 0.0, 2.206], [-1.538, 2.664, 2.206], [-3.077, 5.329, 2.206], [-1.538, 0.888, 2.831], [-3.077, 3.553, 2.831], [-6.153, -1.776, 2.831], [-1.538, 6.217, 2.831], [-3.077, -1.776, 2.831], [-4.615, 0.888, 2.831], [-6.153, 3.553, 2.831], [-1.534, 0.875, 4.75], [-3.086, 3.554, 4.711], [-6.154, -1.792, 4.718], [-1.553, 6.222, 4.742], [-3.061, -1.754, 4.713], [-4.615, 0.892, 4.723], [-6.149, 3.552, 4.718], [-6.142, -3.574, 5.365], [-1.547, 4.432, 5.321], [-4.611, -0.894, 5.317], [-6.164, 1.774, 5.341], [-1.544, -0.89, 5.436], [-3.067, 1.782, 5.343], [-4.618, 4.477, 5.316], [-4.625, -0.91, 7.175], [-1.553, 4.415, 7.186], [-4.633, 4.539, 7.184], [-3.043, 1.793, 7.218], [-6.115, -3.607, 7.258], [-6.171, 1.767, 7.216], [-4.636, 2.772, 7.617], [-6.168, -0.066, 7.741], [-1.568, -0.914, 7.459], [-1.434, 2.668, 7.862], [-4.644, -2.637, 7.905], [-3.193, 0.026, 7.926], [-3.06, 5.212, 8.0], [-7.668, 2.646, 8.06], [-5.728, 1.587, 9.353], [-3.263, 2.226, 9.384], [-1.275, 2.485, 9.771], [-4.726, -2.463, 9.765], [-3.928, 0.368, 9.769], [-3.028, 4.54, 9.768], [-6.383, -0.578, 10.447], [-5.018, 3.991, 10.557], [-1.842, 0.493, 10.692], [-7.042, 2.187, 10.936], [-3.862, -1.256, 10.952], [-2.414, 3.185, 11.184], [-5.997, -3.104, 11.532], [-2.876, 5.79, 11.569], [-4.449, 1.362, 11.734], [-5.204, -0.88, 13.093], [-3.641, -2.656, 13.11], [-6.736, 0.873, 13.11], [-5.977, 3.156, 13.118], [-0.585, 0.03, 13.141], [-1.319, 4.048, 13.14], [-2.847, -0.412, 13.169], [-3.713, 3.616, 13.19], [-2.115, 1.768, 13.206], [-2.878, 5.802, 14.69], [-4.44, 1.351, 14.728], [-5.952, -3.082, 14.673], [-3.912, -1.306, 15.186], [-6.99, 2.248, 15.194], [-2.371, 3.131, 15.217], [-4.939, 4.028, 15.723], [-6.481, -0.427, 15.714], [-1.854, 0.468, 15.732], [-2.6, -1.759, 17.269], [-5.69, 1.794, 17.265], [-1.061, 2.679, 17.27], [-1.88, 6.665, 17.273], [-3.424, 2.226, 17.271], [-4.957, -2.209, 17.264], [-2.637, 4.49, 17.273], [-4.176, 0.049, 17.263], [-5.707, -4.387, 17.27], [-4.936, 4.029, 18.806], [-6.486, -0.424, 18.806], [-1.852, 0.466, 18.791], [-3.916, -1.315, 19.341], [-6.983, 2.239, 19.359], [-2.376, 3.141, 19.349], [-2.891, 5.802, 19.878], [-4.429, 1.357, 19.8], [-5.957, -3.093, 19.852]]}, "structure_relaxed_in_r2scan": {"lattice_angstrom": [[-1.538, 7.993, 0.0], [-6.153, -5.329, 0.0], [-1.43, -2.446, 37.726]], "species": ["Cr", "Cr", "Cr", "Cr", "Cr", "Cr", "Cr", "Cr", "Cr", "Ta", "Ta", "Ta", "Si", "Cr", "Cr", "Ta", "Ta", "Cr", "Si", "Si", "Si", "Si", "Si", "Si", "Si", "C", "C", "C", "C", "C", "C", "C", "Si", "Si", "Si", "Si", "Si", "Si", "Si", "C", "C", "C", "C", "C", "C", "C", "Si", "Si", "Si", "Si", "Si", "Si", "Si", "C", "C", "C", "C", "C", "C", "C", "Si", "Si", "Si", "Si", "Si", "Si", "Si", "C", "C", "C", "C", "C", "C", "C", "Si", "Si", "Si", "Si", "Si", "Si", "Si", "C", "C", "C", "C", "C", "C", "C", "Si", "Si", "Si", "Si", "Si", "Si", "Si", "C", "C", "C", "C", "C", "C", "C", "Si", "Si", "Si", "Si", "Si", "Si", "Si", "C", "C", "C", "C", "C", "C", "C", "Si", "Si", "Si", "Si", "Si", "Si", "Si", "C", "C", "C", "C", "C", "C", "Si", "Si", "C", "Si", "Si", "Si", "Si", "Si", "Cr", "Cr", "C", "C", "C", "C", "Ta", "Ta", "Ta", "Cr", "Cr", "Cr", "Ta", "Ta", "Ta", "Cr", "Cr", "Cr", "Cr", "Cr", "Cr", "Cr", "Cr", "Cr", "Ta", "Ta", "Ta", "Cr", "Cr", "Cr", "Ta", "Ta", "Ta", "Cr", "Cr", "Cr", "Cr", "Cr", "Cr", "Cr", "Cr", "Cr", "Ta", "Ta", "Ta", "Cr", "Cr", "Cr", "Ta", "Ta", "Ta"], "cartesian_positions_angstrom": [[-1.442, 1.998, -16.388], [-6.79, -1.092, -16.378], [-3.787, 1.568, -16.371], [-5.263, -2.886, -16.32], [-2.182, 6.047, -16.314], [-2.946, -2.406, -16.34], [-6.069, 1.141, -16.337], [-5.316, 3.363, -16.316], [-2.209, -0.216, -16.315], [-2.961, 3.744, -14.994], [-4.478, -0.664, -14.904], [-6.15, -4.936, -14.617], [-6.648, -2.414, -14.315], [-6.89, 0.005, -14.024], [-2.601, 1.311, -14.041], [-5.142, 2.056, -14.047], [-3.297, 6.35, -13.988], [-4.051, -3.109, -13.871], [-3.512, 3.604, -12.478], [-5.742, -1.52, -12.334], [-1.547, 0.428, -12.245], [-1.318, 6.646, -12.245], [-4.394, 0.573, -12.2], [-6.189, 3.452, -12.166], [-3.349, -1.649, -12.092], [-3.12, 3.566, -10.538], [-6.127, -1.776, -10.445], [-1.53, 0.848, -10.391], [-1.5, 6.264, -10.381], [-4.601, 0.865, -10.337], [-6.155, 3.549, -10.308], [-3.093, -1.787, -10.258], [-1.543, 4.452, -9.893], [-3.067, 1.785, -9.817], [-6.158, -3.552, -9.781], [-4.615, 4.43, -9.736], [-1.524, -0.901, -9.716], [-6.13, 1.774, -9.713], [-4.622, -0.894, -9.678], [-1.546, 4.436, -7.943], [-3.068, 1.786, -7.905], [-6.157, -3.547, -7.884], [-4.605, 4.426, -7.856], [-1.531, -0.892, -7.846], [-6.143, 1.772, -7.842], [-4.626, -0.892, -7.823], [-1.538, 2.673, -7.261], [-3.068, 5.319, -7.243], [-3.073, 0.007, -7.238], [-4.602, 2.656, -7.228], [-6.171, -0.007, -7.236], [-6.148, -5.324, -7.232], [-4.614, -2.675, -7.229], [-4.612, -2.671, -5.34], [-6.164, -0.005, -5.343], [-3.075, 0.004, -5.345], [-4.609, 2.658, -5.339], [0.003, 0.004, -5.342], [-1.537, 2.668, -5.357], [-3.071, 5.324, -5.347], [-6.154, -3.551, -4.718], [-1.54, 4.438, -4.715], [-4.616, -0.889, -4.722], [-6.153, 1.774, -4.718], [-1.536, -0.889, -4.721], [-3.072, 1.777, -4.717], [-4.611, 4.436, -4.718], [-6.153, -3.553, -2.831], [-1.538, 4.441, -2.831], [-4.615, -0.888, -2.831], [-6.153, 1.776, -2.831], [-1.538, -0.888, -2.831], [-3.077, 1.776, -2.831], [-4.615, 4.441, -2.831], [-1.538, 0.888, -2.204], [-3.077, 3.553, -2.204], [-6.153, -1.776, -2.204], [-1.538, 6.217, -2.204], [-3.077, -1.776, -2.204], [-4.615, 0.888, -2.204], [-6.153, 3.553, -2.204], [-1.538, 0.888, -0.317], [-3.077, 3.553, -0.317], [-6.153, -1.776, -0.317], [-1.538, 6.217, -0.317], [-3.077, -1.776, -0.317], [-4.615, 0.888, -0.317], [-6.153, 3.553, -0.317], [-4.615, -2.664, 0.314], [-6.153, 0.0, 0.314], [-3.077, 0.0, 0.314], [-4.615, 2.664, 0.314], [0.0, 0.0, 0.314], [-1.538, 2.664, 0.314], [-3.077, 5.329, 0.314], [-4.615, -2.664, 2.206], [-6.153, 0.0, 2.206], [-3.077, 0.0, 2.206], [-4.615, 2.664, 2.206], [0.0, 0.0, 2.206], [-1.538, 2.664, 2.206], [-3.077, 5.329, 2.206], [-1.538, 0.888, 2.831], [-3.077, 3.553, 2.831], [-6.153, -1.776, 2.831], [-1.538, 6.217, 2.831], [-3.077, -1.776, 2.831], [-4.615, 0.888, 2.831], [-6.153, 3.553, 2.831], [-1.538, 0.876, 4.746], [-3.089, 3.555, 4.705], [-6.158, -1.791, 4.715], [-1.555, 6.222, 4.737], [-3.067, -1.757, 4.701], [-4.616, 0.892, 4.723], [-6.156, 3.549, 4.712], [-6.146, -3.576, 5.371], [-1.551, 4.433, 5.319], [-4.612, -0.897, 5.315], [-6.166, 1.773, 5.342], [-1.551, -0.891, 5.434], [-3.068, 1.784, 5.347], [-4.626, 4.476, 5.307], [-4.622, -0.911, 7.168], [-1.566, 4.416, 7.178], [-4.645, 4.529, 7.167], [-3.05, 1.801, 7.228], [-6.118, -3.607, 7.266], [-6.184, 1.756, 7.23], [-4.653, 2.773, 7.614], [-6.179, -0.084, 7.74], [-1.579, -0.916, 7.444], [-1.416, 2.683, 7.861], [-4.638, -2.638, 7.899], [-3.196, 0.024, 7.942], [-3.082, 5.213, 7.986], [-7.706, 2.648, 8.119], [-5.719, 1.568, 9.31], [-3.239, 2.252, 9.35], [-1.226, 2.599, 9.776], [-4.704, -2.467, 9.778], [-3.962, 0.367, 9.751], [-3.172, 4.471, 9.716], [-6.222, -0.596, 10.458], [-5.041, 3.938, 10.56], [-1.817, 0.529, 10.665], [-7.07, 2.185, 10.831], [-3.781, -1.269, 10.888], [-2.382, 3.21, 11.15], [-5.971, -3.092, 11.589], [-2.835, 5.784, 11.506], [-4.41, 1.373, 11.721], [-5.16, -0.887, 13.101], [-3.62, -2.639, 13.072], [-6.704, 0.89, 13.079], [-5.956, 3.144, 13.105], [-0.549, 0.032, 13.081], [-1.298, 4.052, 13.127], [-2.832, -0.414, 13.118], [-3.677, 3.62, 13.166], [-2.098, 1.765, 13.17], [-2.849, 5.817, 14.656], [-4.414, 1.348, 14.738], [-5.929, -3.084, 14.686], [-3.9, -1.312, 15.173], [-6.96, 2.256, 15.173], [-2.347, 3.136, 15.205], [-4.908, 4.037, 15.688], [-6.467, -0.42, 15.69], [-1.835, 0.461, 15.689], [-2.594, -1.753, 17.246], [-5.674, 1.796, 17.251], [-1.057, 2.678, 17.25], [-1.862, 6.67, 17.259], [-3.393, 2.232, 17.254], [-4.944, -2.207, 17.251], [-2.625, 4.495, 17.253], [-4.153, 0.047, 17.253], [-5.686, -4.396, 17.25], [-4.919, 4.03, 18.806], [-6.472, -0.422, 18.806], [-1.834, 0.465, 18.805], [-3.901, -1.307, 19.311], [-6.963, 2.232, 19.331], [-2.362, 3.143, 19.338], [-2.879, 5.806, 19.876], [-4.399, 1.354, 19.766], [-5.94, -3.102, 19.798]]}}], "notes_on_the_results": {"notes": ["the search could add or remove atoms at the chemical potentials given, as if from a reservoir, and the interface energy includes what that gained; had the two crystals been their only source, with pure elements left over, the same cells would give 2.42 J/m², or less if those elements reacted in turn"]}, "run_times": ["structure search with the learned potential PET-MAD, 2 runs (188 to 268 atoms): 1,182 to 1,471 s each on 16 vCPUs (AMD EPYC).", "r²SCAN relaxation in our DFT code (188 atoms): 371 s on 16 vCPUs (AMD EPYC).", "r²SCAN single point in our DFT code (188 atoms): 1,873 s on 16 vCPUs (Intel Xeon)."]}